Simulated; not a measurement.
{"formula": "Au7P10I", "space_group": "P-62m", "property": "Mössbauer parameters", "of": {"nucleus": "197Au"}, "method": {"name": "r²SCAN", "program": "dft", "known_error": "Those of linear gold(I) were 11 to 38% too small, and those of square-planar gold(III) up to 1.9 mm/s off, most of all where the measured one is near zero."}, "notes": ["Spin–orbit coupling is left out, which can move the gradients at and beside Au and I. In our tests it moved some heavy elements' by next to nothing, and Bi's in Bi₂Se₃ by over half.", "The line was fitted to shifts from −1.47 to +2.45 mm/s, so one outside that range may be further off.", "The remaining notes are on the crystal's structure and ground state.", "A real form can lie above another if it is made at high pressure or temperature. DFT can also misrank two forms, as r²SCAN puts rutile above anatase, and hcp Co above bcc."], "caution": "The crystal's structure or ground state is in some doubt; see the notes after the results.", "values": {"sites": {"Au1": {"isomer_shift_mm_per_s": null, "quadrupole_splitting_mm_per_s": -5.62, "Vzz_1e21_V_per_m2": -53.0, "asymmetry": 0, "Vzz_axis": "along c (towards a neighbouring P)"}, "Au2": {"isomer_shift_mm_per_s": null, "quadrupole_splitting_mm_per_s": 4.5, "Vzz_1e21_V_per_m2": 42.4, "asymmetry": 0, "Vzz_axis": "along c"}, "Au3": {"isomer_shift_mm_per_s": null, "quadrupole_splitting_mm_per_s": -5.67, "Vzz_1e21_V_per_m2": -53.4, "asymmetry": 0.04, "Vzz_axis": "along c (towards a neighbouring P)"}}}, "structure": {"cell": {"a": 6.224, "c": 11.288}, "sites": [["Au", "2c", "1/3", "2/3", 0], ["Au", "2e", 0, 0, 0.2711], ["Au", "3g", 0.448, 0, 0.5], ["P", "4h", "1/3", "2/3", 0.2058], ["P", "6i", 0.3749, 0, 0.2967], ["I", "1a", 0, 0, 0]], "relaxed_in": "r²SCAN", "starting_structure": "a calculated one from the Materials Project"}, "ground_state": {"method": "r²SCAN", "program": "dft", "energy_above_hull_meV_per_atom": 15, "magnetic_order": "none"}, "notes_on_the_results": {"notes": ["The parameters are for atoms at rest. Velocities are for the γ ray of 77.3 keV. The splitting has the sign of eQVzz, for the ground level's tabulated quadrupole moment Q of +547 mb (Stone, IAEA, INDC(NDS)-0833, 2021). A site's number counts its element's sites in the structure's order.", "At Au1 the isomer shift comes out as +2.52 mm/s.", "At Au2 the isomer shift comes out as +1.89 mm/s.", "At Au3 the isomer shift comes out as +2.88 mm/s.", "By Löwdin's projections in the DFT code, Au1's d orbitals hold 9.69 electrons, and dxy + dx²−y² − (dxz + dyz)/2 − dz² is +0.21, with z along the axis of Vzz; Au2's d orbitals hold 9.65 electrons, and dxy + dx²−y² − (dxz + dyz)/2 − dz² is −0.12, with z along the axis of Vzz; Au3's d orbitals hold 9.68 electrons, and dxy + dx²−y² − (dxz + dyz)/2 − dz² is +0.20, with z along the axis of Vzz. These counts move charge from anions to cations, so they compare only between sites with like neighbours, and to about 0.03 electron. A positive imbalance makes Vzz more positive, but uneven p orbitals, which aren't counted, often outweigh it.", "The isomer shift is against a source in Pt, from the density at the nucleus by a straight line that is fitted to the measured shifts of 12 sites. It misses those by nearly a fifth of their range, so the shift isn't given as a value.", "The remaining notes are on the crystal's structure and ground state.", "The crystal lies 15 meV per atom above another structure of this formula, a measured one (COD 2105398) in space group P-31m.", "In our tests on compounds of Rh, Ir, Pd, Pt or Au with oxygen or a halogen, so narrow a gap in r²SCAN was typically 45 to 65% narrower than HSE06's, which may itself be too wide."]}, "run_times": {"this_property": ["r²SCAN single point with electric field gradients (18 atoms, 144 k-points): 22 s on 4 vCPUs (Intel Xeon).", "r²SCAN single point (18 atoms, 144 k-points): 42 s on 4 vCPUs (AMD EPYC).", "Together these used 4.3 vCPU-minutes."]}}